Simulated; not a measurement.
{"material": "amorphous In₈₇Zn₁₃ oxide", "nominal_atomic_percent": {"In": 35.73, "O": 58.93, "Zn": 5.34}, "how_its_cells_were_made": "The learned potential PET-MAD-S 1.6 cooled 6 melts of about 101 atoms (starting temperature 3100 to 3400 K) at 69 to 76 K/ps, with its pressure corrected to DFT's, to 45% of their starting temperature, and then to 300 K in a few ps. VASP, in r²SCAN+rVV10 without spin, then relaxed each glass's atoms and volume at 0 K. Springs kept the hot anions from pairing. So fast a quench leaves more disorder than a real glass has, and the composition may really crystallise or unmix.", "cell": "Number 5 of 6. One cell's values scatter about the glass's.", "atoms_in_the_cell": {"In": 36, "O": 60, "Zn": 6}, "structure": {"method": "A learned potential's quench, last relaxed in r²SCAN+rVV10 by our DFT code.", "cubic_cell_side_angstrom": 11.038, "positions_angstrom": {"In": [[1.69, 1.37, 10.03], [0.67, 6.69, 3.22], [1.04, 9.36, 1.15], [7.02, 0.98, 0.32], [5.23, 3.05, 5.85], [5.53, 6.15, 4.37], [4.69, 3.59, 1.01], [10.74, 6.99, 6.25], [4.99, 0.13, 5.1], [2.68, 5.84, 5.91], [7.4, 2.88, 3.08], [10.15, 6.79, 0.24], [3.63, 0.3, 1.81], [6.95, 6.07, 10.47], [1.86, 7.13, 8.89], [3.15, 8.64, 3.98], [2.13, 10.01, 7.3], [10.08, 8.95, 8.77], [2.22, 2.2, 6.91], [8.18, 8.34, 5.08], [4.78, 1.77, 8.9], [9.07, 9.68, 2.26], [4.94, 7.69, 7.5], [3.7, 6.67, 1.07], [4.16, 9.86, 10.02], [1.34, 4.46, 0.45], [8.23, 0.48, 4.84], [7.73, 5.9, 7.35], [2.68, 3.39, 3.58], [8.73, 5.66, 2.92], [7.11, 10.84, 7.7], [10.44, 1.74, 2.06], [10.95, 4.21, 8.07], [9.13, 3.77, 10.65], [7.88, 2.83, 7.9], [5.97, 8.81, 2.05]], "O": [[6.38, 6.79, 8.62], [9.73, 2.59, 8.83], [3.99, 3.24, 7.53], [0.69, 8.5, 7.55], [8.53, 0.97, 2.85], [5.88, 9.5, 8.75], [11.02, 5.46, 1.74], [2.43, 10.63, 0.15], [0.22, 0.14, 9.0], [1.61, 3.13, 8.79], [4.15, 4.58, 4.81], [9.57, 5.23, 6.87], [9.01, 1.87, 0.37], [1.09, 5.83, 7.36], [1.05, 0.42, 6.31], [3.27, 8.7, 8.54], [8.46, 5.44, 0.85], [6.85, 1.51, 9.25], [6.9, 4.02, 6.59], [0.44, 8.15, 10.27], [4.67, 7.36, 2.92], [6.87, 4.88, 3.44], [2.17, 7.77, 2.06], [8.65, 1.08, 6.77], [3.78, 2.99, 10.29], [4.86, 8.38, 0.31], [5.33, 5.5, 0.5], [8.56, 7.62, 10.15], [3.59, 6.05, 7.88], [10.46, 8.14, 1.89], [3.94, 2.21, 2.4], [9.79, 6.75, 4.34], [1.48, 7.53, 4.94], [10.51, 10.82, 1.1], [5.53, 1.06, 6.98], [3.33, 1.86, 5.1], [9.43, 9.87, 4.34], [7.73, 4.5, 9.29], [2.96, 4.69, 1.84], [0.84, 2.08, 3.55], [3.36, 10.01, 5.6], [0.24, 2.9, 6.4], [6.39, 1.76, 4.53], [7.4, 10.0, 0.87], [9.06, 8.05, 7.06], [3.06, 0.54, 8.57], [4.14, 7.37, 5.56], [6.86, 10.06, 5.66], [2.07, 10.35, 2.97], [7.67, 8.02, 2.95], [4.88, 10.24, 3.15], [2.51, 5.87, 10.44], [4.98, 0.46, 0.06], [6.6, 2.8, 1.19], [6.78, 6.98, 5.81], [1.35, 4.83, 4.44], [10.75, 5.04, 10.1], [0.78, 2.46, 0.55], [8.6, 10.35, 9.22], [9.43, 3.58, 3.28]], "Zn": [[7.28, 9.06, 10.09], [10.85, 3.53, 4.65], [1.63, 0.49, 4.45], [10.54, 1.19, 7.37], [9.83, 0.56, 10.23], [3.33, 4.46, 9.0]]}}, "density": {"method": "The volume that VASP's r²SCAN+rVV10 gave after the learned potential's quench.", "known_error": "It was 4% from the measured density (root mean square) in 45 oxide glasses and dense films.", "g_per_cm3": 6.77}, "thermal_conductivity": {"method": "Calculated by the harmonic theory of Allen and Feldman, in r²SCAN+rVV10 without spin, by our plane-wave PAW DFT code. That relaxed the cell's atoms again at its volume, to 0.003 eV/Å, and found its force constants by perturbation theory, at 500 eV and Γ. They were interpolated to 4×4×4 wavevectors, with the long-ranged forces of the Born charges. A mode's diffusivity sums its couplings to the others by the heat flux, and we gave that sum's delta function a Gaussian's standard deviation of 0.96 meV, which is four spacings of the lower half of the modes. The modes have Bose–Einstein statistics, and the structure is frozen at every temperature. Anharmonicity, the long free paths of sound waves, any electrons' heat and a film's interfaces are left out.", "known_error": "It usually reads low, and it failed its check on films. For about 55 bulk oxide glasses at room temperature, it gave a median 0.8 of the measured value, and 0.65 to 1.1 for eight in ten. About a quarter of those were measured as diffusivities, which we multiplied by our own heat capacities. For 19 oxide and nitride films the median was 0.8 too, but that range was 0.5 to 1.6, and it predicted the changes between one laboratory's films no better than assuming none. In–Zn and In–Ga–Zn oxides read 0.45 to 0.75, and no oxide of Hf or Zr could be checked. Other temperatures are nearly unchecked, and the cold values can be much lower still, as Si₃N₄'s was at 100 K.", "at_300_k_w_per_m_k": 0.821, "along_x_y_and_z_at_300_k_w_per_m_k": [0.821, 0.81, 0.833], "by_temperature_w_per_m_k": {"100 K": 0.465, "150 K": 0.61, "200 K": 0.71, "250 K": 0.776, "300 K": 0.821, "400 K": 0.874, "500 K": 0.903, "600 K": 0.919}}, "dielectric_response": {"method": "Perturbation theory in r²SCAN+rVV10 by our DFT code, on a shifted 2×2×2 mesh, with the ions' part from the harmonic modes at Γ. One soft mode can dominate that part in a cell.", "known_error": "These weren't themselves checked against measurements. In 356 oxide cells both constants were a median 2% above those of a method in VASP, whose static constant erred by about 25% against measured oxides. That one was 1.6 to 1.8 times too high for five of nine films with much La or Zr, and only 0.4 to 0.6 of the four highest measured constants, those of Nb₂O₅, SrTa₂O₆, LaLuO₃ and a bismuth borate.", "electronic_dielectric_constant": 4.49, "static_dielectric_constant": 15.9, "mean_born_charges_e": {"In": 3.24, "O": -2.16, "Zn": 2.16}}, "run_times": ["r²SCAN+rVV10 relaxation, perturbation theory with a field and Allen–Feldman sums in our DFT code (102 atoms): 661 s on 16 vCPUs (AMD EPYC)."]}